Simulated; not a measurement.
{"formula": "LaS2", "space_group": "Pnma", "property": "point defect", "of": {"defect": "P on S's site", "site": ["S", "4c", 0.3939, 0.25, 0.1432]}, "method": {"name": "DD-RSH-CAM supercell at one k-point, with the atoms held where r²SCAN left them after a search in PBEsol, and corrected for its size", "program": "VASP 6.6.1, with our DFT code for the band gap and the permittivities, and pydefect 0.10.1 for the correction", "known_error": "Four deep acceptors' levels were 0.4 to 1.2 eV deeper than measured."}, "notes": ["Only the nearest neighbours are listed, so longer bonds may be left out."], "caution": "Some of these results are doubtful; see the notes after them.", "values": {"host_band_gap_eV": 1.42, "stable_charges": null, "transition_levels": [{"charges": "+1/-1", "above_valence_band_eV": null, "below_conduction_band_eV": null}]}, "structure": {"cell": {"a": 8.185, "b": 16.42, "c": 4.165}, "sites": [["La", "8d", 0.1301, 0.1116, 0.2161], ["S", "4c", 0.0995, 0.25, 0.6591], ["S", "4c", 0.3939, 0.25, 0.1432], ["S", "8d", 0.1255, 0.5672, 0.2378]], "relaxed_in": "r²SCAN", "starting_structure": "a calculated one from the Materials Project"}, "ground_state": {"method": "r²SCAN", "program": "our DFT code", "energy_above_hull_meV_per_atom": 0, "magnetic_order": "none"}, "notes_on_the_results": {"notes": ["Charges from +3 to −1 were calculated, in a supercell of 96 atoms whose images lie 11.7 Å apart. There, at one mean-value k-point, away from Γ, VASP relaxed 16 defect structures with PBEsol, and then, with r²SCAN, the best at each charge that the defect held. A relaxation stops, often at its first step in the second functional, once it is predicted to gain under 4 meV more in the first or 8 meV in the second, and that gain is counted. One that runs out of steps may have up to 50 meV left. The size correction (after Kumagai and Oba) uses a static permittivity of 16.3 to 19.6 by axis. Of three sites it is on the one that is lowest at a charge of −1, by 0.22 and 2.07 eV in PBEsol. Its other charges were started only there, and on another site its levels may differ.", "VASP then ran DD-RSH-CAM on three of the defect's structures and on the perfect cell, with the atoms held. Those are the states that were stable in r²SCAN or might become so, and the hybrid hasn't tested any other charge. The valence-band top is the perfect cell's highest level, moved by r²SCAN's step from its k-point to the true top, and the gap of 1.4 eV is DD-RSH-CAM's by our DFT code. DD-RSH-CAM's share of exact exchange falls from 100% at short range to 13% at long range, which is the inverse of the crystal's electronic permittivity, and is half way between at 0.4 Å.", "As the Fermi level rises through the gap, the defect's charge seems to go from +1 to −1. (+1/−1) isn't settled: at a charge of 0, not every starting structure settled in the search for a distortion that traps its hole. Whatever that state's energy, the charges +1 and −1 cross 0.50 eV above the valence-band top and 0.92 eV below the conduction-band bottom, so the acceptor level is at least that deep. The charge of +1 may not be stable at all, since the state at a charge of 0 may lie lower.", "Counting from the valence-band top, the study from r²SCAN's energies, in HSE06's gap of 1.3 eV, has (+1/−1) unsettled at 0.29 eV.", "At a charge of −1, it has 2 S at 2.13 Å, where S had 1 S at 2.10 Å, and one S atom has moved 0.8 Å towards the defect's site. At a charge of +1, it has 2 S at 2.09 to 2.33 Å, where S had 1 S at 2.10 Å, and lies 0.5 Å off the site.", "Much of the conduction-band bottom lies on La, whose 4f levels r²SCAN misplaces, so the defect's levels are less sure than usual. Not every starting structure settled in the search for a distortion that traps a hole at a charge of −1, so a lower state at a charge of 0 may have been missed.", "The remaining notes are on the crystal's structure and ground state.", "The crystal's relaxation began in space group Pna2_1 with 24 atoms in the primitive cell, and ended within 0.03 Å of the higher symmetry of space group Pnma.", "At its size, the gap in r²SCAN is typically 20 to 40% too narrow, by our tests, and can be under half the real one."]}, "run_times": {"this_property": ["Our DFT code, r²SCAN DFPT permittivity and Born charges with their ground state (24 atoms, 40 k-points, further k-points of its own for the field's response): 85 s on 16 vCPUs (AMD EPYC).", "Our DFT code, RPA@r²SCAN dielectric matrix at one q-point with its ground state (24 atoms, 2 k-points, 2,335 empty bands, 100 eV screening cutoff): 2.1 min on 16 vCPUs (AMD EPYC).", "Our DFT code, DD-RSH-CAM single point (24 atoms, 30 k-points): 2.5 min on 32 vCPUs (AMD EPYC).", "Our DFT code, DD-RSH-CAM's screened stand-in single point with band energies (24 atoms, 30 k-points, bands at 1 k-point): 2.9 min on 32 vCPUs (AMD EPYC).", "Our DFT code, r²SCAN single point (24 atoms, 16 k-points): 20 s on 4 vCPUs (AMD EPYC).", "Our DFT code, HSE06 single point with band energies (24 atoms, 30 k-points, bands at 1 k-point): 3.4 min on 32 vCPUs (AMD EPYC).", "Our DFT code, r²SCAN single point with band energies (24 atoms, 32 k-points, bands at 4 k-points): 36 s on 4 vCPUs (AMD EPYC).", "Our DFT code, r²SCAN DFPT Γ-point phonons, permittivity and Born charges with their ground state (24 atoms, 40 k-points, further k-points of its own for the field's response): 2.6 min on 16 vCPUs (AMD EPYC).", "pydefect, finite-size charge corrections, 37 runs: 2 to 6 s each on 4 vCPUs (AMD EPYC), summing to 1.7 min.", "Its runs, timed or not, include those on the perfect crystal, and the semilocal search for the defect's structures."]}}